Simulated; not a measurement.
{"subject": "A step of wet etching: the B–O bond of B(OH)₂–OSi(OH)₃, attacked in water by OH⁻ with N(CH₃)₄⁺, with 3 further water molecules", "context": "The cluster is a free molecule that stands for one site of borosilicate glass, with no lattice to hold it. The etchant is met in concentrated TMAH. Clusters and etchants are crossed systematically, so this needn't be a workable etch, and one step's rate isn't a film's etch rate.", "cluster_smiles": "O[Si](O)(O)[O:2][B:1](O)O", "etchant_smiles": "[OH-:3].C[N+](C)(C)C", "numbered_atoms": "1 is the centre, 2 leaves it, and 3 or an atom like it attacks. Protons on N, O, S and halogens are free to move, so the names are of the starting forms.", "total_charge": 0, "method": {"search": "A learned potential (OrbMol-v2), with a correction for the solvent that we fitted to DFT, searched at random for the complexes, intermediates and saddles, with protons passing directly or by way of the other molecules. It kept only paths on which the named etchant breaks the named bond, though a water may bind the centre too, and which leave the cluster's other bonds whole. So an attack by another of the molecules, on another bond or on a capping group may be faster. Most of that search ran on a quicker network that we taught to copy the potential, which then refined the lowest. All structures are closed shells, so no path by way of radicals, or of the solid's own electrons and holes, was searched.", "structures_and_vibrations": "B3LYP-D4 in PySCF, in a C-PCM continuum of water with SMD's radii (but at least 2 Å for metals), then converged the lowest candidates, followed each saddle downhill to both its ends by relaxations in short steps, and gave the vibrations, by differences of its forces. Its basis is def2-SVP on H to F, and def2-TZVP on heavier atoms without the main groups' f functions, with diffuse functions on N, chalcogens and halogens. Every structure, vibration and energy here is from DFT or beyond. ", "energies": "Final energies are single points by PySCF, in the def2-TZVPD basis with density fitting, in SMD's continuum of water at 25 °C, with SMD18's radii for Br and I and at least 2 Å for each metal. Elements past Kr have def2's scalar-relativistic core potentials, and there is no other relativity, no spin–orbit coupling and no counterpoise correction. The second continuum is C-PCM, with 1.2 times the van der Waals radii (1.32 Å for H, and at least 2.4 Å for metals) and no surface tensions. The values in a vacuum are on the same structures. There most ions with two or more negative charges don't bind their last electrons, which only the basis holds in. CCSD(T) is a composite estimate of its basis limit in a vacuum, with ωB97M-V's solvation energy added: Hartree–Fock in quadruple zeta, MP2's correlation extrapolated from triple and quadruple zeta (both by PySCF), and Psi4's DLPNO-CCSD(T) less its local MP2 in triple zeta, with its normal cut-offs, but for a tight one on pairs and looser ones on triples. The bases are jun-cc-pV(n+d)Z for H, B to F and Al to Cl, cc-pwCVnZ for the d block, and aug-cc-pwCVnZ less its highest diffuse shell for the heavier p block, with core potentials from Cu on. The d block's outer cores and the heavier p block's d shells are correlated, and other cores are frozen. On 14 small reactions of ours, the local approximation was 0.014 eV (0.6% of their mean size) from canonical CCSD(T) on average, and at most 0.04 eV (3%), and bound every complex a little too weakly.", "charges_and_bond_orders": "Charges, Wiberg's bond orders (both in intrinsic atomic orbitals) and frontier levels are ωB97M-V's in SMD. Atoms are numbered by their lines in that point's own structure, and angles are in degrees.", "free_energies": "A free energy adds to each method's energy the zero-point and thermal terms of a rigid rotor and harmonic oscillator, with Grimme's free-rotor entropy for soft modes, at 1 mol/L. Each state is the lowest arrangement that was found for it, with no symmetry number or entropy of conformers, so values are for one bond. Changes of conformer and of hydrogen bonds, the moves of protons away from an intermediate's centre or within the reactants' and products' complexes, and a metal's uptake of water are all taken to be fast.", "barriers_and_rates": "The barrier is the largest rise in free energy along the path, from the separate reactants, their complex, or any intermediate that is reached before that rise's top. B3LYP-D4, with estimated thermal terms, judges which minima off the path are so reached. But where such a minimum seemed deep enough to raise the barrier, and its way in lay within about 30 kJ/mol of that top, ωB97M-V at 25 °C settles it for all methods. Every method's barrier is along the path that is lowest by ωB97M-V, which needn't be its own lowest. Rates are Eyring's, with no tunnelling or recrossing. The continuum is that of pure water at 25 °C at every temperature, which is a rough stand-in for a hot or concentrated bath, and its own entropy is counted in the energy. Bringing molecules together costs a gas's entropy here, so a barrier from the separate reactants probably grows too fast with temperature, by roughly 15 kJ/mol in 100 K, and these rates give no reliable activation energy."}, "known_errors": "These calculations missed their check against measurements, in every method. On 31 measured rates of molecules in water, ωB97M-V's barriers are 13 kJ/mol (17%) off on average, which is over a hundredfold in rate. It orders 49 of 53 clearly different pairs of molecules' rates rightly, but its differences are about as far off as the measured ones are large. Against 19 etch rates of Si, Ge and their compounds, each taken as one site's barrier, it's 27 kJ/mol (30%) off, and orders only 16 of 21 clear pairs rightly, so it doesn't predict selectivities. Its 22 activation energies are 30 kJ/mol (51%) too low on average. No molecule tested an oxidation, fluoride's attack on Si, or any bond of Si or Ge but Si–O, and nothing tested HfO₂, ZrO₂, a low-k film or any III–V compound but AlN. For four reactions of fluoroborates, ωB97M-V's barriers are 16 kJ/mol (17%) off on average. Water's own path also runs in such a bath, so a barrier above water's doesn't mean that this etchant slows the step. In our own tests, three new searches in place of the one, with an earlier and less thorough way of following them up, moved 102 barriers by 4 kJ/mol (6%) on average, 13 of them by over 10, and by at most 26. Converging and vibrating the structures again in a triple-zeta basis on every atom moved 21 smaller cases' barriers by 1.2 kJ/mol (1.4%) on average, and by at most 4. The forces leave out the grid's response. Adding it, on a finer grid, moved 34 structures' free energies by 0.3 kJ/mol on average (0.4% of a typical barrier), and by at most 3.", "separate_reactants": {"about": "The zero of every level is the cluster alone at 1 mol/L, and the etchant together with its waters at 1 mol/L, each in the continuum. That leaves out the coming together of C₄H₁₂N⁺ and OH⁻ from a dilute bath, whose free energy is +6 kJ/mol by ωB97M-V at 1 mol/L, from three waters round each.", "cluster": {"centre": "B2", "centre's_charge": 0.99, "centre's_neighbours": [{"atoms": "B2–O4", "group": "O(Si), which leaves", "length_ang": 1.375, "bond_order": 0.94, "charge": -0.89, "hydrogen_bonds_accepted": 0}, {"atoms": "B2–O1", "group": "OH", "length_ang": 1.367, "bond_order": 1.01, "charge": -0.75, "hydrogen_bonds_accepted": 0, "angle_from_the_leaving_atom": 121}, {"atoms": "B2–O3", "group": "OH", "length_ang": 1.369, "bond_order": 1.0, "charge": -0.75, "hydrogen_bonds_accepted": 0, "angle_from_the_leaving_atom": 119}], "highest_filled_eV": -11.565, "lowest_empty_eV": 0.49}, "etchant_with_its_waters": {"molecules": "C₄H₁₂N⁺ + OH⁻ + 3 H₂O", "highest_filled_eV": -9.823}}, "mechanism": "associative: the centre takes a new group, and the bond breaks afterwards", "lowest_path_found": [{"point": "the reactants' complex", "molecules": "BSiH₄O₆⁻ + C₄H₁₂N⁺ + 4 H₂O", "free_energy_at_25_C_kJ_per_mol": {"ωB97M-V": -28.8, "PBE0-D3(BJ)": -33.9, "r²SCAN-D4": -34.3, "LC-ωPBE-D3(BJ)": -26.2, "ωB97M-V in C-PCM": -43.4}, "energy_without_thermal_terms_by_ωB97M-V_kJ_per_mol": -100.1, "centre": "B6", "centre's_charge": 0.95, "centre's_neighbours": [{"atoms": "B6–O5", "group": "O(Si), which leaves", "length_ang": 1.372, "bond_order": 0.97, "charge": -0.89, "hydrogen_bonds_accepted": 0}, {"atoms": "B6–O7", "group": "OH", "length_ang": 1.376, "bond_order": 0.99, "charge": -0.74, "hydrogen_bonds_accepted": 0, "angle_from_the_leaving_atom": 120}, {"atoms": "B6–O8", "group": "OH", "length_ang": 1.371, "bond_order": 1.02, "charge": -0.77, "hydrogen_bonds_accepted": 0, "angle_from_the_leaving_atom": 122}], "imaginary_modes_counted_as_real_per_cm": ["12i"]}, {"point": "saddle 1", "what": "Between the two ends of its descents, B6–O16 forms and H38 moves from O16 to O1.", "unstable_mode_per_cm": "240i", "that_mode_mostly_changes": ["B6–O16"], "free_energy_at_25_C_kJ_per_mol": {"ωB97M-V": 3.3, "PBE0-D3(BJ)": 4.3, "r²SCAN-D4": 0.4, "LC-ωPBE-D3(BJ)": 7.2, "ωB97M-V in C-PCM": 1.6}, "energy_without_thermal_terms_by_ωB97M-V_kJ_per_mol": -77.3, "centre": "B6", "centre's_charge": 0.9, "centre's_neighbours": [{"atoms": "B6–O5", "group": "O(Si), which leaves", "length_ang": 1.402, "bond_order": 0.9, "charge": -0.89, "hydrogen_bonds_accepted": 0}, {"atoms": "B6–O7", "group": "OH", "length_ang": 1.404, "bond_order": 0.93, "charge": -0.77, "hydrogen_bonds_accepted": 0, "angle_from_the_leaving_atom": 118}, {"atoms": "B6–O8", "group": "OH", "length_ang": 1.415, "bond_order": 0.89, "charge": -0.74, "hydrogen_bonds_accepted": 1, "angle_from_the_leaving_atom": 116}, {"atoms": "B6–O16", "group": "OH₂", "length_ang": 1.923, "bond_order": 0.32, "charge": -0.7, "hydrogen_bonds_accepted": 0, "angle_from_the_leaving_atom": 99}]}, {"point": "intermediate 1", "what": "an adduct", "molecules": "BSiH₆O₇⁻ + C₄H₁₂N⁺ + 3 H₂O", "free_energy_at_25_C_kJ_per_mol": {"ωB97M-V": -35.3, "PBE0-D3(BJ)": -31.0, "r²SCAN-D4": -34.2, "LC-ωPBE-D3(BJ)": -31.1, "ωB97M-V in C-PCM": -50.6}, "energy_without_thermal_terms_by_ωB97M-V_kJ_per_mol": -115.3, "centre": "B6", "centre's_charge": 0.85, "centre's_neighbours": [{"atoms": "B6–O5", "group": "O(Si), which leaves", "length_ang": 1.466, "bond_order": 0.77, "charge": -0.9, "hydrogen_bonds_accepted": 0}, {"atoms": "B6–O7", "group": "OH", "length_ang": 1.486, "bond_order": 0.77, "charge": -0.78, "hydrogen_bonds_accepted": 1, "angle_from_the_leaving_atom": 113}, {"atoms": "B6–O8", "group": "OH", "length_ang": 1.486, "bond_order": 0.77, "charge": -0.77, "hydrogen_bonds_accepted": 1, "angle_from_the_leaving_atom": 107}, {"atoms": "B6–O16", "group": "OH", "length_ang": 1.476, "bond_order": 0.77, "charge": -0.77, "hydrogen_bonds_accepted": 1, "angle_from_the_leaving_atom": 106}]}, {"point": "saddle 2", "what": "Between the two ends of its descents, B6–O5 breaks.", "unstable_mode_per_cm": "210i", "that_mode_mostly_changes": ["O5–B6"], "free_energy_at_25_C_kJ_per_mol": {"ωB97M-V": 0.2, "PBE0-D3(BJ)": 6.4, "r²SCAN-D4": -0.7, "LC-ωPBE-D3(BJ)": 7.0, "ωB97M-V in C-PCM": -5.7}, "energy_without_thermal_terms_by_ωB97M-V_kJ_per_mol": -74.4, "centre": "B6", "centre's_charge": 0.91, "centre's_neighbours": [{"atoms": "B6–O5", "group": "O(Si), which leaves", "length_ang": 2.09, "bond_order": 0.24, "charge": -1.0, "hydrogen_bonds_accepted": 2}, {"atoms": "B6–O7", "group": "OH", "length_ang": 1.395, "bond_order": 0.94, "charge": -0.78, "hydrogen_bonds_accepted": 0, "angle_from_the_leaving_atom": 97}, {"atoms": "B6–O8", "group": "OH", "length_ang": 1.4, "bond_order": 0.92, "charge": -0.76, "hydrogen_bonds_accepted": 0, "angle_from_the_leaving_atom": 99}, {"atoms": "B6–O9", "group": "OH", "length_ang": 1.402, "bond_order": 0.91, "charge": -0.74, "hydrogen_bonds_accepted": 1, "angle_from_the_leaving_atom": 102}]}, {"point": "the products' complex", "molecules": "SiH₃O₄⁻ + C₄H₁₂N⁺ + BH₃O₃ + 3 H₂O", "free_energy_at_25_C_kJ_per_mol": {"ωB97M-V": -32.0, "PBE0-D3(BJ)": -35.3, "r²SCAN-D4": -36.7, "LC-ωPBE-D3(BJ)": -29.0, "ωB97M-V in C-PCM": -37.2}, "energy_without_thermal_terms_by_ωB97M-V_kJ_per_mol": -101.9, "centre": "B6", "centre's_charge": 0.94, "centre's_neighbours": [{"atoms": "B6–O5", "group": "OH(Si), which leaves", "length_ang": 5.418, "bond_order": 0, "charge": -0.93, "hydrogen_bonds_accepted": 0}, {"atoms": "B6–O7", "group": "OH", "length_ang": 1.365, "bond_order": 1.01, "charge": -0.75, "hydrogen_bonds_accepted": 1}, {"atoms": "B6–O8", "group": "OH", "length_ang": 1.383, "bond_order": 0.98, "charge": -0.75, "hydrogen_bonds_accepted": 0}, {"atoms": "B6–O15", "group": "OH", "length_ang": 1.368, "bond_order": 1.02, "charge": -0.78, "hydrogen_bonds_accepted": 0}]}], "barrier": {"at_25_C_kJ_per_mol": {"ωB97M-V": 35.5, "PBE0-D3(BJ)": 40.3, "r²SCAN-D4": 34.7, "LC-ωPBE-D3(BJ)": 38.1, "ωB97M-V in C-PCM": 45.0}, "range_over_the_methods_kJ_per_mol": 10.3, "that_range_as_percent_of_ωB97M-V's_barrier": 29, "by_ωB97M-V_it_runs": "from intermediate 1 to saddle 2", "its_parts_by_ωB97M-V_kJ_per_mol": {"energy_in_a_vacuum": 80.3, "the_continuum": -39.3, "zero_point_energy": -4.1, "thermal_enthalpy": 1.2, "minus_T_times_entropy": -2.5}, "the_same_rise_by_the_structures'_B3LYP-D4_kJ_per_mol": 38.7}, "rates": [{"celsius": 25, "barrier_by_ωB97M-V_kJ_per_mol": 35.5, "log10_of_the_rate_per_second_with_1_mol_per_L_of_etchant_with_its_parts_together": {"ωB97M-V": 6.6, "PBE0-D3(BJ)": 5.7, "r²SCAN-D4": 6.7, "LC-ωPBE-D3(BJ)": 6.1, "ωB97M-V in C-PCM": 4.9}}, {"celsius": 80, "barrier_by_ωB97M-V_kJ_per_mol": 35.3, "log10_of_the_rate_per_second_with_1_mol_per_L_of_etchant_with_its_parts_together": {"ωB97M-V": 7.7, "PBE0-D3(BJ)": 6.8, "r²SCAN-D4": 7.5, "LC-ωPBE-D3(BJ)": 7.3, "ωB97M-V in C-PCM": 6.0}}], "net_reaction": {"about": "That bond's reaction with the neutral reagent, between separate molecules in the continuum with no explicit water, each at 1 mol/L but for water, which is pure. Against eight measured equilibria, ωB97M-V's net reactions are 28 kJ/mol (109%) too favourable for the four in which HF replaces a borate's OH, and 6 (47%) off on average for the rest.", "smiles": "O + OB(O)O[Si](O)(O)O >> OB(O)O + O[Si](O)(O)O", "free_energy_at_25_C_kJ_per_mol": {"ωB97M-V": -10.5, "PBE0-D3(BJ)": -11.5, "r²SCAN-D4": -11.2, "LC-ωPBE-D3(BJ)": -10.7, "CCSD(T)": -9.6, "ωB97M-V in C-PCM": -9.5}, "energy_without_thermal_terms_by_ωB97M-V_kJ_per_mol": 4.2}, "other_saddles_or_held_points": {"about": "These are the structures' own B3LYP-D4 energies, with no thermal terms, above the reactants' complex. None is on the paths above.", "list": [{"between": ["intermediate 1", "an adduct"], "is_a_saddle": true, "energy_kJ_per_mol": 26.4, "changing_bonds_ang": ["O–H 1.32", "O–H 1.13"]}, {"between": ["the products' complex", "an adduct"], "is_a_saddle": true, "energy_kJ_per_mol": 56.8, "changing_bonds_ang": ["O–B 1.88"]}, {"between": ["intermediate 1", "an adduct"], "is_a_saddle": true, "energy_kJ_per_mol": 58.0, "changing_bonds_ang": ["O–H 1.24", "O–H 1.18"]}]}, "starts_in_the_search": 9414, "series": ["B–OSi(OH)₃, with OH or F on the centre, in which what changes is the number of F groups on the centre", "B(OH)₂ bound to a bridge, in which what changes is the group that leaves", "B(OH)₂–OSi(OH)₃ with each etchant"], "structures_ang": {"the separate cluster": ["O 2.422 1.452 0.560", "B 1.533 0.458 0.258", "O 1.956 -0.838 0.142", "O 0.203 0.745 0.060", "Si -1.135 -0.137 -0.262", "O -1.400 -1.011 1.094", "O -0.992 -1.056 -1.603", "O -2.360 0.864 -0.652", "H 2.009 2.328 0.617", "H 2.907 -0.954 0.293", "H -2.158 -1.614 1.121", "H -0.351 -1.783 -1.606", "H -2.633 1.546 -0.021"], "the reactants' complex": ["O 1.447 -1.475 -0.831", "Si 0.064 -1.628 0.042", "O 0.054 -2.796 1.131", "O -1.092 -1.718 -1.120", "O -0.166 -0.179 0.857", "B -0.336 0.036 2.201", "O -0.507 1.312 2.686", "O -0.345 -0.992 3.109", "O -2.164 -4.135 1.563", "C 0.042 4.085 -2.230", "N 0.037 2.736 -1.578", "C 1.118 2.677 -0.540", "C -1.296 2.498 -0.931", "C 0.283 1.679 -2.613", "O 3.682 -1.714 0.721", "O -3.517 -2.497 -0.138", "O 2.337 -3.610 2.142", "H -2.374 -4.033 2.503", "H 1.446 -3.354 1.745", "H -2.004 -1.947 -0.811", "H 2.289 -1.495 -0.312", "H -0.208 -1.837 2.606", "H -0.486 1.976 1.981", "H -0.750 4.110 -2.987", "H -0.141 4.844 -1.460", "H 1.022 4.243 -2.697", "H 1.095 1.686 -0.075", "H 2.081 2.853 -1.032", "H 0.922 3.455 0.208", "H -1.456 3.276 -0.175", "H -2.071 2.551 -1.704", "H -1.280 1.509 -0.463", "H -0.518 1.730 -3.361", "H 0.285 0.702 -2.120", "H 1.256 1.871 -3.081", "H -1.294 -3.642 1.429", "H 3.831 -0.955 1.305", "H -3.958 -1.792 0.359", "H -3.140 -3.105 0.551", "H 3.295 -2.418 1.305", "H 2.518 -4.504 1.817"], "saddle 1": ["O -1.228 0.142 -1.544", "Si -0.193 -1.045 -1.826", "O 1.292 -0.563 -2.366", "O -0.647 -2.086 -3.019", "O 0.038 -1.870 -0.413", "B -0.818 -2.225 0.640", "O -0.255 -2.456 1.906", "O -1.899 -3.075 0.306", "O -3.766 -0.224 -2.215", "C 1.258 2.045 0.441", "N 2.004 1.371 1.553", "C 2.621 0.102 1.047", "C 1.054 1.054 2.669", "C 3.081 2.283 2.058", "O -3.142 -2.942 -2.182", "O -1.707 -0.540 0.901", "O -0.732 2.641 -2.286", "H -3.907 0.106 -3.114", "H 1.759 0.104 -1.842", "H -1.536 -2.489 -2.867", "H 0.532 -1.913 2.056", "H -2.374 -3.401 1.083", "H -2.802 -0.035 -2.010", "H 1.961 2.255 -0.374", "H 0.825 2.976 0.824", "H 0.466 1.374 0.094", "H 3.157 -0.378 1.874", "H 1.823 -0.550 0.676", "H 3.315 0.353 0.235", "H 0.266 0.402 2.278", "H 1.612 0.549 3.467", "H 0.625 1.993 3.037", "H 3.613 1.777 2.871", "H 3.766 2.504 1.231", "H 2.612 3.205 2.422", "H -3.513 -2.029 -2.209", "H -2.811 -3.044 -1.261", "H -1.635 -0.123 -0.023", "H -2.653 -0.682 1.059", "H -1.149 2.743 -3.153", "H -0.915 1.692 -2.025"], "intermediate 1": ["O -0.627 1.597 -2.244", "Si -1.065 0.006 -2.208", "O -0.251 -0.846 -3.355", "O -2.657 -0.073 -2.585", "O -0.719 -0.497 -0.722", "B -0.546 -1.801 -0.074", "O -1.226 -2.909 -0.795", "O 0.914 -2.062 0.000", "O 2.153 -1.591 -2.330", "C 2.161 1.475 0.086", "N 1.548 1.899 1.387", "C 1.582 0.752 2.352", "C 0.125 2.315 1.159", "C 2.322 3.051 1.954", "O -3.794 -2.158 -1.295", "O -1.165 -1.686 1.260", "O -3.735 -0.843 1.164", "H -0.723 2.066 -3.084", "H 0.667 -1.121 -3.098", "H -3.160 -0.834 -2.186", "H -0.740 -3.151 -1.595", "H 1.091 -2.940 0.364", "H 2.485 -2.426 -2.692", "H 2.135 2.327 -0.604", "H 1.578 0.641 -0.316", "H 3.196 1.167 0.274", "H 1.008 -0.078 1.926", "H 2.627 0.457 2.505", "H 1.135 1.081 3.298", "H -0.308 2.613 2.121", "H 0.118 3.158 0.458", "H -0.418 1.464 0.734", "H 2.286 3.880 1.238", "H 1.861 3.346 2.904", "H 3.358 2.729 2.115", "H -3.969 -1.712 -0.434", "H -2.898 -2.558 -1.148", "H -1.104 -2.520 1.745", "H -2.793 -1.151 1.256", "H 1.755 -1.827 -1.445", "H -4.206 -1.240 1.911"], "saddle 2": ["O -3.128 1.586 1.515", "Si -1.955 1.161 0.416", "O -0.664 2.150 0.641", "O -2.442 1.619 -1.102", "O -1.656 -0.405 0.551", "B -3.373 -1.573 0.782", "O -2.731 -2.812 0.788", "O -4.103 -1.114 -0.321", "O -3.880 -1.094 1.998", "C 3.763 -0.040 -1.750", "N 2.472 0.466 -1.182", "C 1.448 0.565 -2.273", "C 2.690 1.821 -0.578", "C 1.984 -0.480 -0.126", "O -0.133 -1.119 2.568", "O -0.965 -2.078 -1.376", "O 0.903 1.396 2.759", "H -3.572 0.794 1.881", "H -0.073 1.939 1.406", "H -3.203 1.129 -1.446", "H -2.218 -2.943 -0.031", "H -3.788 -1.492 -1.154", "H -3.406 -1.462 2.758", "H 4.107 0.665 -2.516", "H 4.496 -0.111 -0.938", "H 3.584 -1.028 -2.192", "H 0.512 0.932 -1.839", "H 1.301 -0.432 -2.704", "H 1.817 1.263 -3.034", "H 3.054 2.495 -1.362", "H 3.432 1.729 0.223", "H 1.735 2.178 -0.176", "H 2.725 -0.514 0.680", "H 1.861 -1.471 -0.579", "H 1.024 -0.116 0.250", "H -0.745 -0.883 1.802", "H -0.720 -1.366 3.297", "H -1.430 -1.816 -2.183", "H -1.156 -1.346 -0.719", "H 0.601 0.450 2.779", "H 1.832 1.357 2.487"], "the products' complex": ["O 2.520 -3.550 1.075", "Si 1.406 -2.413 0.589", "O 2.088 -1.025 0.207", "O 0.513 -3.074 -0.621", "O 0.357 -2.332 1.870", "B 1.071 1.843 -1.509", "O 1.258 0.501 -1.678", "O 0.528 2.515 -2.589", "O 4.651 -0.942 -0.541", "C -3.668 0.321 1.333", "N -2.401 0.698 0.626", "C -1.985 -0.416 -0.286", "C -2.629 1.943 -0.177", "C -1.320 0.946 1.635", "O 1.377 2.549 -0.378", "O 2.283 1.096 1.709", "O -0.026 -1.587 -2.855", "H 3.315 -3.634 0.528", "H 3.223 1.241 1.890", "H 0.320 -2.534 -1.427", "H 3.691 -0.985 -0.273", "H 0.417 3.462 -2.419", "H 1.591 -0.053 -0.892", "H -4.444 0.137 0.581", "H -3.960 1.148 1.990", "H -3.481 -0.587 1.919", "H -1.049 -0.131 -0.776", "H -1.840 -1.320 0.314", "H -2.776 -0.571 -1.030", "H -3.428 1.748 -0.902", "H -1.699 2.199 -0.696", "H -2.920 2.750 0.506", "H -0.404 1.221 1.103", "H -1.164 0.027 2.210", "H -1.640 1.762 2.294", "H 0.709 -1.979 2.700", "H 1.738 2.019 0.381", "H 2.240 0.221 1.212", "H 0.487 -1.898 -3.615", "H 0.413 -0.749 -2.571", "H 4.640 -0.565 -1.433"]}, "run_times": ["search by a learned potential (OrbMol-v2) plus a model of solvation (41 atoms): 1,471 s on 32 vCPUs (AMD EPYC).", "convergence of saddles, with the descents to their ends, by B3LYP-D4 in C-PCM water, in PySCF, 6 runs (41 atoms): 1,202 to 5,212 s each on 16 vCPUs (AMD EPYC).", "relaxation of the lowest candidates by B3LYP-D4 in C-PCM water, in PySCF, 3 runs (41 atoms): 1,074 to 1,488 s each on 16 vCPUs (AMD EPYC).", "vibrations by B3LYP-D4 in C-PCM water, in PySCF, 12 runs (41 atoms): 806 to 1,419 s each on 32 vCPUs (AMD EPYC, Intel Xeon).", "def2-TZVPD single points in PySCF, in four functionals in SMD water, and in ωB97M-V also in C-PCM and a vacuum, 9 runs (41 atoms): 1,511 to 2,023 s each on 8 vCPUs (AMD EPYC, Intel Xeon).", "search by a learned potential (OrbMol-v2) plus a model of solvation, 2 runs (13 to 28 atoms): 172 to 2,044 s each on 16 vCPUs (AMD EPYC).", "relaxation of the lowest candidates by B3LYP-D4 in C-PCM water, in PySCF, 4 runs (3 to 13 atoms): 17 to 233 s each on 4 vCPUs (AMD EPYC).", "vibrations by B3LYP-D4 in C-PCM water, in PySCF, 2 runs (13 to 28 atoms): 165 to 659 s each on 16 vCPUs (AMD EPYC).", "relaxation of the lowest candidates by B3LYP-D4 in C-PCM water, in PySCF (28 atoms): 419 s on 8 vCPUs (AMD EPYC).", "search by a learned potential (OrbMol-v2) plus a model of solvation, 3 runs (3 to 9 atoms): 10 to 208 s each on 4 vCPUs (AMD EPYC).", "vibrations by B3LYP-D4 in C-PCM water, in PySCF, 3 runs (3 to 9 atoms): 7 to 62 s each on 4 vCPUs (AMD EPYC).", "def2-TZVPD single points in PySCF, in four functionals in SMD water, and in ωB97M-V also in C-PCM and a vacuum, 5 runs (3 to 28 atoms): 18 to 758 s each on 4 vCPUs (AMD EPYC, Intel Xeon)."]}